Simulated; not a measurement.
{"formula": "Hf3Mn2In", "space_group": "P4/mmm", "property": "relaxed structure and formation energy", "method": {"name": "r²SCAN", "program": "dft", "known_error": "On alloys and other crystals with few anions or none in our tests, it missed measured formation enthalpies by 0.05 eV per atom and volumes by 1.5% on average. Its competing phases and elements may have used any of our builds. Put on one zero, their energies agreed within 0.13 meV per atom in nine of ten, but about one magnetic run in fifty ended in another state."}, "notes": ["A learned potential took the relaxation's first steps, and DFT finished it. No distortion of lower symmetry was looked for, except any that an order of spins or orbitals brings, so the crystal may be unstable against one.", "The values with spin–orbit coupling rest on a further run, with no atom moved. All the others leave it out.", "The hull is built from a list of measured and predicted phases of these elements, in the same method. Most of those were relaxed by a learned potential and then loosely by DFT, which in a few left the potential's cell as it was.", "In our tests the cohesive energies of 22 transition metals missed by 0.4 eV per atom on average, and a compound carries its elements' errors in proportion.", "The states at the Fermi level are averaged over about 0.1 eV.", "A label such as Hf1 counts that element's sites, in the structure's order.", "Our list of phases has no other structure of this formula, so none was compared."], "structure": {"cell": {"a": 3.226, "c": 10.176}, "sites": [["Hf", "1a", 0, 0, 0], ["Hf", "2g", 0, 0, 0.2971], ["Mn", "2h", 0.5, 0.5, 0.1616], ["In", "1d", 0.5, 0.5, 0.5]], "relaxed_in": "r²SCAN", "before_relaxation": {"source": "a calculated one from the Alexandria database", "space_group": "P4/mmm", "cell": {"a": 3.222, "c": 10.334}, "sites": [["Hf", "1a", 0, 0, 0], ["Hf", "2g", 0, 0, 0.2951], ["Mn", "2h", 0.5, 0.5, 0.1589], ["In", "1d", 0.5, 0.5, 0.5]]}}, "values": {"formation_energy_eV_per_atom": -0.098, "energy_above_hull_meV_per_atom": 107, "cohesive_energy_eV_per_atom": 4.76, "band_gap_eV": 0.0, "states_at_fermi_level_per_eV_per_atom": 0.32, "unenhanced_sommerfeld_coefficient_mJ_per_K2_per_mol_of_atoms": 0.77, "density_g_per_cm3": 11.92, "volume_Å3_per_atom": 17.65, "magnetic_order": "none", "formation_energy_with_spin_orbit_eV_per_atom": -0.107, "band_gap_with_spin_orbit_eV": 0.0, "states_at_fermi_level_with_spin_orbit_per_eV_per_atom": 0.33, "dimensions_of_bonding": 3, "is_polar": false, "nearest_neighbours_Å": {"Hf–Mn": 2.67, "Hf–In": 3.08}, "neighbours": {"Hf1": "8 Mn at 2.81 Å and 6 Hf (2 at 3.02 and 4 at 3.23 Å)", "Hf2": "4 Mn at 2.67 Å, 5 Hf (1 at 3.02 and 4 at 3.23 Å) and 4 In at 3.08 Å", "Mn": "8 Hf (4 at 2.67 and 4 at 2.81 Å), 5 Mn (4 at 3.23 and 1 at 3.29 Å) and 1 In at 3.44 Å", "In": "8 Hf at 3.08 Å, 4 In at 3.23 Å and 2 Mn at 3.44 Å"}, "lowest_mixture_of_other_formulas": [{"formula": "Hf2In", "space_group": "I4/mmm", "share_of_atoms": 0.5, "formation_energy_eV_per_atom": -0.22, "structure_is_by_analogy": true}, {"formula": "HfMn2", "space_group": "P6_3/mmc", "share_of_atoms": 0.5, "formation_energy_eV_per_atom": -0.192, "structure_is_from": "the Materials Project"}], "energy_above_that_mixture_meV_per_atom": 107}, "notes_on_the_results": {"notes": ["The formation energy is relative to hcp Hf, antiferromagnetic δ-Mn (lower in r²SCAN than its usual form) and tetragonal In.", "This is the lowest state found from 15 collinear starts. With the two compared states relaxed and with the full k-points, this state lies 37 meV per Mn below the state whose large Mn spins are parallel."]}, "run_times": {"relaxation_and_ground_state": ["The learned potential PET-OMat, first guess at the structure, which DFT may not use (6 atoms): 12 s on 4 vCPUs (AMD EPYC).", "r²SCAN single point, 17 runs: from 8 s (6 atoms, 432 k-points, light settings) to 52 s (12 atoms, 200 k-points, spin-polarised, light settings) on 4 vCPUs (AMD EPYC), summing to 7.7 min.", "r²SCAN single point, 2 runs (12 atoms, 200 k-points, spin-polarised, light settings): 16 to 19 s each on 16 vCPUs (AMD EPYC).", "r²SCAN relaxation (6 atoms, 384 k-points, 6 steps): 21 s on 4 vCPUs (AMD EPYC).", "r²SCAN relaxation (6 atoms, 324 k-points, spin-polarised, 7 steps): 15 s on 16 vCPUs (AMD EPYC).", "r²SCAN single point, 3 runs (6 atoms, spin-polarised, light settings): from 32 s (400 k-points) to 39 s (392 k-points) on 4 vCPUs (AMD EPYC), summing to 1.7 min.", "r²SCAN single point with band energies (6 atoms, 432 k-points, bands at 207 k-points): 21 s on 4 vCPUs (AMD EPYC).", "r²SCAN single point with density of states (6 atoms, 243 k-points, 1,944-point k-mesh for the density of states): 13 s on 4 vCPUs (AMD EPYC).", "r²SCAN+SOC single point with density of states (6 atoms, 243 k-points, 1,944-point k-mesh for the density of states): 20 s on 16 vCPUs (AMD EPYC).", "Together these used 61 vCPU-minutes."]}}